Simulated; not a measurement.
{"step": "cyclo[C(CH2CH3)(SiCl)CHCHCHCH]* → cyclo[C(CH2CH3)(Si)CHCHCHCH]* + Cl*", "face": "CsCl-type RuSi(110)", "about": "Part of a network of reactions for the thermal atomic layer deposition of RuSi on itself. The slab was cut from the crystal at rev-vdW-DF2's lattice (a = 2.931 Å), and is 6.3 Å thick, with its lowest 50% of atoms held and Ru and Si outermost. In rev-vdW-DF2 it had the lowest surface energy of 8 endings of 5 low-index faces that aren't polar, each in its smallest cell, at chemical potentials midway between those of the film's equilibria with its two neighbouring solids. In rev-vdW-DF2's tests of this slab with Cl, CO and an adatom, a finer k-mesh than the energies' moved an energy of adsorption by up to 0.03 eV (1.5%), a wider cell (where the site was the same) by 0.02 eV (1.1%), and more held layers by 0.04 eV (2.2%), where the percentages are of those energies' mean size. The film is taken to be this form of the crystal, though it may grow in another, or be amorphous.", "method": "Plane-wave PAW DFT in our DFT code. rev-vdW-DF2 made the structures and vibrations, from starts that learned potentials proposed, and r²SCAN+rVV10, optB88-vdW and RPBE are single points on those structures. optB88-vdW is close kin to rev-vdW-DF2, so their agreement shows little, and RPBE has no dispersion, so it binds large fragments too weakly. A star marks what is adsorbed. Each fragment is alone in its cell on a clean face, where a film that grows is crowded and rough. Energies are electronic, with no zero-point energy unless they say so. The slab is Ru32Si32, with its lowest 32 atoms held, in a cell of 0.97 nm² by 25 Å, with a dipole correction. Its k-mesh is 2×2 shifted for structures and 3×3 for energies, which are extrapolated from a Gaussian smearing of 0.2 eV. Each energy had a search for lower electronic states. rev-vdW-DF2's also tested for a magnet, and the other methods have spin only where it found one. Wavenumbers are with the slab held still, so by the reduced mass the stretch of a bond to one of its atoms is too low, by up to about half where that atom is much the lighter. Reactants and products are each at their lowest found, and apart, from runs that aren't among those timed here. Atoms count as bonded within 1.22 times the sum of their covalent radii plus 0.1 Å, and hollows of different stacking aren't told apart.", "search": "The learned potential PET-MAD began 18 scans and 40 guesses with the bonds half made, and refined the lowest, which it also tried at 24 other places. Another learned potential climbed from 32 copies of the lowest tops. DFT tried 4 of the lowest paths, and a lower one may exist. Moves between sites and conformers are taken to be faster than the step. One calculator jumped between all these structures, which is the likely cause of any warning on its trajectory's energy.", "known_errors": ["Against 15 barriers of small molecules on Ru, Rh, Ir and NiAl, derived from measurements (three are those of functionals that match molecular beams, one of them RPBE), the mean absolute error was 0.41 eV (46% of the mean size) in rev-vdW-DF2, 0.50 (55%) in r²SCAN+rVV10, 0.35 (39%) in optB88-vdW and 0.16 (18%) in RPBE. On average rev-vdW-DF2 put the 7 from the gas 0.56 eV (77%) too low, the 5 splittings on the surface 0.29 eV (31%) too low and the 3 recombinations 0.28 eV (22%) too high. In rev-vdW-DF2, 29 differences between them of over 0.2 eV (0.87 on average) were 58% off, and 86% had the right sign. So rev-vdW-DF2 missed our pass mark (0.2 eV and 25%, with differences under 50% off and 85% right in sign). RPBE met it. Trends between faces are barely tested. No measured case had a halogen, a precursor or a large ligand, or was on Mo or a silicide.", "A random 162 steps were searched again on PET-MAD alone, about three times as hard and from another seed. In rev-vdW-DF2 its top was over 0.1 eV lower (about 14% of a typical barrier) in 24, and that much higher in 11. Only 10 of the lower ones were converged saddles that lead to the products, and those were at most 0.5 eV lower.", "As a test of the program alone, VASP made r²SCAN+rVV10 single points on the same structures for 1099 steps of smaller fragments without spin. Its barriers differed from our DFT code's by a mean 0.004 eV (0.6% of their mean size), and by at most 0.03."], "outcome": "The top is a saddle that was converged on DFT's forces, with a negative curvature along its mode. DFT relaxations from its two sides gave the structures before and after it. Those could stop at 0.05 eV/Å, so either may be a shelf and no true minimum.", "top_above_the_reactants_eV": {"rev-vdW-DF2": 0.86, "r²SCAN+rVV10": 1.06, "optB88-vdW": 0.76, "RPBE": 0.87, "range": "0.30 eV, 34% of their mean size (0.30 eV without RPBE)"}, "reaction_energy_eV": {"rev-vdW-DF2": 0.69, "r²SCAN+rVV10": 0.77, "optB88-vdW": 0.74, "RPBE": 0.85, "range": "0.16 eV, 21% of their mean size (0.08 eV without RPBE)", "signs": "agree"}, "rates": {"about": "By transition-state theory, at kT/h over the highest in free energy of the top and the two sides, with no tunnelling, diffusion or count of equivalent paths. Where two fragments meet, a constant is per site, and is to be multiplied by both coverages. The adsorbate's atoms vibrate harmonically on a rigid slab, with imaginary modes and those under 50 cm⁻¹ raised to that, which understates the entropy of what is loosely bound.", "°C": [200, 300, 400], "forward": {"rev-vdW-DF2_zero_point_change_to_the_top_eV": -0.03, "rev-vdW-DF2_prefactor_over_the_top_at_300_°C_per_s": "4.1e+12", "log10_rate_constant_per_s": {"rev-vdW-DF2": [3.7, 5.3, 6.4], "r²SCAN+rVV10": [1.7, 3.6, 5.0], "optB88-vdW": [4.8, 6.2, 7.2], "RPBE": [3.6, 5.2, 6.3], "range": [3.1, 2.6, 2.2], "range_without_RPBE": [3.1, 2.6, 2.2]}}, "backward": {"rev-vdW-DF2_zero_point_change_to_the_top_eV": 0.0, "rev-vdW-DF2_prefactor_over_the_top_at_300_°C_per_s": "1.6e+12", "log10_rate_constant_per_s": {"rev-vdW-DF2": [10.4, 10.7, 10.9], "r²SCAN+rVV10": [9.2, 9.7, 10.1], "optB88-vdW": [12.1, 12.1, 12.1], "RPBE": [12.0, 12.0, 12.0], "range": [2.9, 2.4, 2.0], "range_without_RPBE": [2.9, 2.4, 2.0]}}}, "in_rev-vdW-DF2": {"apart": {"cyclo[C(CH2CH3)(SiCl)CHCHCHCH]*": "Si to 2 Ru and 1 Si; C to 1 Ru (×4)", "cyclo[C(CH2CH3)(Si)CHCHCHCH]*": "Si to 2 Ru and 1 Si; C to 1 Ru (×4)", "Cl*": "Cl to 2 Ru"}, "along_the_path": {"before": {"eV_against_the_top_on_the_structures_mesh": -0.9, "parting_Si9–Cl10_Å": 2.12, "bonded": "Si to 2 Ru and 1 Si; C to 1 Ru (×4)"}, "top": {"eV_against_the_top_on_the_structures_mesh": 0.0, "parting_Si9–Cl10_Å": 2.87, "bonded": "Si to 2 Ru and 1 Si; Cl to 1 Si; C to 1 Ru (×4)"}, "after": {"eV_against_the_top_on_the_structures_mesh": -0.03, "parting_Si9–Cl10_Å": 3.37, "bonded": "Si to 2 Ru and 1 Si; Cl to 1 Si; C to 1 Ru (×4)"}}, "at_the_top": {"bonds_to_the_slab_Å": {"Si9–Ru(s)": [2.35, 2.36], "Si9–Si(s)": [2.46], "Cl10–Si(s)": [2.28], "C11–Ru(s)": [2.35], "C13–Ru(s)": [2.27], "C15–Ru(s)": [2.27], "C17–Ru(s)": [2.36]}, "own_bonds_Å": {"C1–C5": 1.53, "C5–C8": 1.55, "C8–Si9": 1.98, "C8–C11": 1.53, "C11–C13": 1.42, "C13–C15": 1.49, "C8–C17": 1.53, "C15–C17": 1.42}, "bader_charge_e": -0.42, "bader_charges_e": {"C1": 0.02, "C5": 0.05, "C8": -0.53, "Si9": 1.01, "Cl10": -0.7, "C11": -0.12, "C13": -0.12, "C15": -0.12, "C17": -0.12}, "work_function_eV": {"clean": 5.14, "with_it": 4.33}, "d_band_centre_of_the_bonded_atoms_when_clean_eV": -1.33, "largest_move_of_a_slab_atom_Å": 0.66, "wavenumbers_cm-1": "72i 72 74 96 126 142 162 182 211 219 259 284 308 343 362 421 442 554 588 727 744 776 788 793 837 891 898 914 958 977 1021 1037 1055 1077 1114 1215 1255 1290 1297 1316 1364 1373 1429 1442 1452 2906 2938 2945 3002 3017 3077 3083 3092 3101", "structure_Å": "C1 0.00 0.00 4.68; H2 -0.98 -0.47 4.53; H3 0.21 -0.01 5.76; H4 0.75 -0.64 4.20; C5 0.04 1.43 4.15; H6 -0.73 2.04 4.64; H7 1.02 1.89 4.39; C8 -0.17 1.55 2.61; Si9 1.26 0.55 1.66; Cl10 3.38 -0.91 2.93; C11 -1.59 1.11 2.24; H12 -1.96 0.15 2.61; C13 -2.42 2.26 2.15; H14 -3.45 2.29 2.50; C15 -1.55 3.47 2.16; H16 -1.91 4.43 2.51; C17 -0.20 3.04 2.25; H18 0.59 3.69 2.62; Si(s) 0.03 1.43 -0.28; Ru(s) 0.98 -1.02 -0.07; Ru(s) 2.65 1.35 -0.07; Si(s) 3.53 -1.04 0.66; Ru(s) -2.40 1.39 0.06; Ru(s) -0.74 3.73 0.06"}}, "run_times": ["a search for a fragment's poses with the learned potential PET-MAD (82 atoms): 472 s on 16 vCPUs (AMD EPYC).", "a search for a step's saddles with the learned potential PET-MAD (82 atoms): 357 s on 16 vCPUs (AMD EPYC).", "rev-vdW-DF2 search for a saddle and its ends in our DFT code, with the learned potential PET-MAD choosing the steps, 2 runs (82 atoms): 840 to 2,708 s each on 16 vCPUs (Intel Xeon).", "rev-vdW-DF2 relaxation of a slab in our DFT code (64 atoms): 22 s on 16 vCPUs (AMD EPYC).", "rev-vdW-DF2 single point on a slab in our DFT code, with a search for lower electronic states, 3 runs (64 to 82 atoms): 13 to 251 s each on 16 vCPUs (AMD EPYC, Intel Xeon).", "r²SCAN+rVV10 single point on a slab in our DFT code, with a search for lower electronic states, 2 runs (64 to 82 atoms): 79 to 246 s each on 16 vCPUs (AMD EPYC).", "optB88-vdW single point on a slab in our DFT code, with a search for lower electronic states, 2 runs (64 to 82 atoms): 22 to 43 s each on 16 vCPUs (AMD EPYC).", "RPBE single point on a slab in our DFT code, with a search for lower electronic states, 2 runs (64 to 82 atoms): 19 to 41 s each on 16 vCPUs (AMD EPYC, Intel Xeon).", "searches for saddles and their ends with a learned potential, and not DFT (82 atoms): 34 s on one shared H100.", "rev-vdW-DF2 force constants of an adsorbate by finite differences in our DFT code, 3 runs (82 atoms): 462 to 1,075 s each on 16 vCPUs (AMD EPYC, Intel Xeon)."]}